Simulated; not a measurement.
{"formula": "Si2CN4", "space_group": "Aea2", "property": "a dopant's or impurity's charge states, levels and formation energy", "of": {"defect": "S on N's site", "site": ["N", "8b", 0.0282, 0.0856, 0.0553]}, "series": ["Guests on N's site in Si2CN4 (Aea2)", "S on N's site in different crystals"], "results": {"r²SCAN": {"method": {"name": "r²SCAN supercell at one k-point, searched from several starting structures in PBEsol, corrected for its size, and set against HSE06's band edges, with the energies of the states that are stable or nearly so from a larger supercell of 168 atoms", "program": "VASP 6.6.1 for the supercells and the alignment of the band edges, and our DFT code for the host's permittivities, gap in HSE06 and competing phases, with our own scripts for the search, the relaxations and the size correction", "known_error": "As it's run here, 16 levels of single donors were 0.12 eV from measured ones on average, or 39% of their mean depth. It gave no value for 4 more, which may be the harder ones. The tests of the method as it's run here weren't blind: the calculation, and our rules for which values count, were refined after results on those cases had been seen, though nothing was fitted to them. With earlier builds and no larger supercell, a blind test missed our pass mark on 20 donors, whose depths were 0.15 eV from measured ones on average (75% of the mean depth). Formation energies were checked only for 8 interstitial 3d metals in Si, and were 0.43 eV (16%) from measured ones on average, and mostly too low.", "formation_energies": "They are VASP's, all lowered by 0.07 eV, which is our DFT code's difference from it on single points at a charge of 0, each with its own elements. That is because VASP's PAW files here are lighter."}, "values": {"host_band_gap_in_HSE06_eV": 5.77, "stable_charges": [1, 0, -1, -2], "transition_levels": [{"charges": "+1/0", "above_valence_band_eV": 2.63, "below_conduction_band_eV": 3.14}, {"charges": "0/-1", "above_valence_band_eV": 3.26, "below_conduction_band_eV": 2.51}, {"charges": "-1/-2", "above_valence_band_eV": 4.96, "below_conduction_band_eV": 0.82}], "formation_energy_with_fermi_level_at_valence_band_top_eV": {"+1": -0.15, "0": 2.48, "-1": 5.74, "-2": 10.7, "-3": 16.79}, "formation_energy_with_fermi_level_in_mid_gap_eV": 2.48, "growth_for_these_energies": {"chemical_potentials_from_elements_at_0_K_eV": {"S": 0.0, "N": 0.0}, "in_equilibrium_with": ["the phases into which the crystal would decompose, in its place", "elemental S"]}, "unpaired_electrons": {"+1": 0, "0": 1, "-1": 0, "-2": 1}, "capture_of_a_carrier": {"charge_before": 1, "captures": "electron", "zero_phonon_line_eV": 3.14, "relaxation_energy_eV": 1.41, "mean_phonon_energy_meV": 102, "huang_rhys_factor": 13.8, "classical_barrier_to_nonradiative_capture_eV": 0.53, "emission_peak_if_radiative_eV": 1.73, "emission_width_at_300_K_eV": 0.91}}, "bader_charges": {"method": "Bader's partition of r²SCAN's density in our DFT code, on VASP's structures and spins, in units of e. They are usually much smaller than formal charges.", "by_the_cell's_charge": {"+1": {"guest": 0.18, "atom_that_it_replaces": -1.81, "nearest_neighbours": [{"element": "Si", "count": 1, "mean_charge": 3.12, "in_the_perfect_crystal": 3.25}, {"element": "C", "count": 1, "mean_charge": 0.59, "in_the_perfect_crystal": 1.94}]}, "0": {"guest": -0.53, "atom_that_it_replaces": -1.81, "nearest_neighbours": [{"element": "Si", "count": 1, "mean_charge": 3.12, "in_the_perfect_crystal": 3.25}, {"element": "C", "count": 1, "mean_charge": 0.72, "in_the_perfect_crystal": 1.94}]}, "−1": {"guest": -0.73, "atom_that_it_replaces": -1.81, "nearest_neighbours": [{"element": "Si", "count": 1, "mean_charge": 3.12, "in_the_perfect_crystal": 3.25}, {"element": "C", "count": 1, "mean_charge": 0.78, "in_the_perfect_crystal": 1.94}]}, "−2": {"guest": -0.84, "atom_that_it_replaces": -1.81, "nearest_neighbours": [{"element": "Si", "count": 1, "mean_charge": 3.11, "in_the_perfect_crystal": 3.25}, {"element": "C", "count": 1, "mean_charge": 0.55, "in_the_perfect_crystal": 1.94}]}}}, "second_code": {"method": "Our DFT code repeated the stable states in r²SCAN as single points on VASP's structures and spins, with its own PAW files and its own energies of the elements. It then searched each for a lower electronic state, with the spin free and the atoms held. The structures, the band edges, any change in a larger supercell and any hydrogen-like estimate are taken from the first calculation, so those aren't checked.", "levels_above_valence_band": {"(+1/0)": {"VASP_eV": 2.63, "dft_eV": 2.65, "difference_as_percent_of_the_gap": 0.4}, "(0/−1)": {"VASP_eV": 3.26, "dft_eV": 3.29, "difference_as_percent_of_the_gap": 0.4}, "(−1/−2)": {"VASP_eV": 4.96, "dft_eV": 4.95, "difference_as_percent_of_the_gap": 0.0}}, "formation_energy_from_the_elements_in_mid_gap": {"VASP_eV": 2.55, "dft_eV": 2.48, "difference_as_percent": -2.6}, "search_by_charge": {"+1": "It found no state more than 0.05 eV lower.", "0": "It found no state more than 0.05 eV lower.", "−1": "It found no state more than 0.05 eV lower.", "−2": "It found no state more than 0.05 eV lower."}}, "g0w0": {"method": "Our DFT code ran G₀W₀ from r²SCAN, without spin–orbit coupling, on the host's own cell, with a k-mesh of 3×3×3, and on the defect's closed shells, with the supercell's 84 sites and one k-point. A closed shell's quasiparticle gives the level with the atoms held, and our own code corrects that for the cell's size, taking its charge as a point. VASP's energy of the relaxation that follows is added where an electron leaves, and subtracted where one arrives. A level that takes several electrons at once is the mean of its steps. These levels weren't converged in the cell's size or checked against measurements, and a d or f level can depend strongly on the functional from which G₀W₀ starts.", "host's_gap_eV": 7.07, "levels": {"(+1/0)": {"r²SCAN's_level_as_percent_of_HSE06's_gap": 46, "G₀W₀'s_level_above_its_valence_band_eV": 3.27, "as_percent_of_its_gap": 46, "steps": [{"from_charge": 1, "to_charge": 0, "G₀W₀'s_level_with_the_atoms_held_eV": 4.7, "r²SCAN's_relaxation_energy_eV": 1.41, "change_in_a_larger_supercell_eV": -0.02}]}, "(0/−1)": {"r²SCAN's_level_as_percent_of_HSE06's_gap": 56, "G₀W₀'s_level_above_its_valence_band_eV": 3.71, "as_percent_of_its_gap": 52, "steps": [{"from_charge": -1, "to_charge": 0, "G₀W₀'s_level_with_the_atoms_held_eV": 1.71, "r²SCAN's_relaxation_energy_eV": 2.0, "change_in_a_larger_supercell_eV": -0.01}]}, "(−1/−2)": {"r²SCAN's_level_as_percent_of_HSE06's_gap": 86, "G₀W₀'s_level_above_its_valence_band_eV": 5.75, "as_percent_of_its_gap": 81, "steps": [{"from_charge": -1, "to_charge": -2, "G₀W₀'s_level_with_the_atoms_held_eV": 6.45, "r²SCAN's_relaxation_energy_eV": 0.78, "change_in_a_larger_supercell_eV": 0.09}]}}}}, "HSE06": {"method": {"name": "HSE06 supercell at one k-point, with the atoms relaxed from where r²SCAN left them after a search in PBEsol, and corrected for its size, with r²SCAN's changes of energy in a larger supercell of 168 atoms", "program": "Our DFT code, after the semilocal runs in VASP 6.6.1, with our own scripts for the search, the relaxations and the size correction", "known_error": "As it's run here, 19 levels of single donors were 0.10 eV from measured ones on average, or 32% of their mean depth. It gave no value for 1 more, which may be the harder ones. The tests of the method as it's run here weren't blind: the calculation, and our rules for which values count, were refined after results on those cases had been seen, though nothing was fitted to them. With an earlier build of VASP, no larger supercell and the atoms held, a blind test missed our pass mark on 20 donors, whose depths were 0.13 eV from measured ones on average (59% of the mean depth)."}, "values": {"host_band_gap_eV": 5.78, "stable_charges": [1, 0, -1, -2], "transition_levels": [{"charges": "+1/0", "above_valence_band_eV": 2.65, "below_conduction_band_eV": 3.13}, {"charges": "0/-1", "above_valence_band_eV": 3.2, "below_conduction_band_eV": 2.58}, {"charges": "-1/-2", "above_valence_band_eV": 4.96, "below_conduction_band_eV": 0.82}], "capture_of_a_carrier": {"charge_before": 1, "captures": "electron", "zero_phonon_line_eV": 3.13, "relaxation_energy_eV": 1.43, "mean_phonon_energy_meV": 109, "huang_rhys_factor": 13.1, "classical_barrier_to_nonradiative_capture_eV": 0.5, "emission_peak_if_radiative_eV": 1.69, "emission_width_at_300_K_eV": 0.94}}}, "DD-RSH-CAM": {"method": {"name": "DD-RSH-CAM supercell at one k-point, with the atoms relaxed from where r²SCAN left them after a search in PBEsol, and corrected for its size, with r²SCAN's changes of energy in a larger supercell of 168 atoms", "program": "Our DFT code, after the semilocal runs in VASP 6.6.1, with our own scripts for the search, the relaxations and the size correction", "known_error": "As it's run here, 20 levels of single donors were 0.15 eV from measured ones on average, or 50% of their mean depth, and mostly too deep. The tests of the method as it's run here weren't blind: the calculation, and our rules for which values count, were refined after results on those cases had been seen, though nothing was fitted to them. With an earlier build of VASP, no larger supercell and the atoms held, a blind test missed our pass mark on 17 donors, whose depths were 0.19 eV from measured ones on average (79% of the mean depth)."}, "values": {"host_band_gap_eV": 7.46, "stable_charges": [1, 0, -1, -2, -3], "transition_levels": [{"charges": "+1/0", "above_valence_band_eV": 3.58, "below_conduction_band_eV": 3.88}, {"charges": "0/-1", "above_valence_band_eV": 4.39, "below_conduction_band_eV": 3.07}, {"charges": "-1/-2", "above_valence_band_eV": 6.01, "below_conduction_band_eV": 1.45}, {"charges": "-2/-3", "above_valence_band_eV": 7.16, "below_conduction_band_eV": 0.3}], "capture_of_a_carrier": {"charge_before": 1, "captures": "electron", "zero_phonon_line_eV": 3.88, "relaxation_energy_eV": 1.59, "mean_phonon_energy_meV": 119, "huang_rhys_factor": 13.3, "classical_barrier_to_nonradiative_capture_eV": 0.82, "emission_peak_if_radiative_eV": 2.29, "emission_width_at_300_K_eV": 1.04}}}}, "agreement": "The functionals r²SCAN, HSE06 and DD-RSH-CAM agree that this defect can turn positive (a donor level) or negative (an acceptor level), but not on its charges: in r²SCAN and HSE06 it is stable at a charge of +1, 0, −1 and −2; in DD-RSH-CAM at +1, 0, −1, −2 and −3. A level counts here however deep it is, and needn't dope the crystal. Of the levels that can be compared, (−1/−2) differs most: r²SCAN, HSE06 and DD-RSH-CAM put it 86%, 86% and 81% of the way up their gaps, and differ by 5% of the gap. These results aren't independent: the hybrids start from r²SCAN's structures and spins, or from each other's, and try no other charge, and r²SCAN takes HSE06's band edges.", "formation_energy_from_the_elements_in_mid_gap": {"about": "The guest comes from its element at 0 K, and any atom that it replaces returns to its own, so no compound limits their chemical potentials. The Fermi level is in the middle of HSE06's gap, and each method has its own lowest charge there. The elements have r²SCAN's structures and magnetic orders in each method, but for weak moments and moves worth under 0.05 eV, and any change that r²SCAN found in a larger supercell is added in each. Unless it's noted otherwise, the r²SCAN and rev-vdW-DF2 values are VASP's, shifted by our DFT code's difference from it on single points in r²SCAN. The HSE06 value comes from the same code and supercells as its levels, with no dispersion forces. The rev-vdW-DF2 value comes from single points in VASP on r²SCAN's structures and spins, at each charge within 0.5 eV of the lowest in r²SCAN. HSE06's and rev-vdW-DF2's formation energies haven't been checked against measurements.", "r²SCAN": {"program": "VASP, shifted towards our DFT code", "charge": 0, "energy_eV": 2.48}, "HSE06": {"program": "our DFT code", "charge": 0, "energy_eV": 2.51, "by_charge_with_fermi_level_at_valence_band_top_eV": {"+1": -0.15, "0": 2.51, "−1": 5.71, "−2": 10.67}}, "rev-vdW-DF2": {"program": "VASP, shifted towards our DFT code", "charge": 0, "energy_eV": 2.41}, "agreement": {"on_the_sign": "they agree", "spread_eV": 0.1, "spread_as_percent_of_the_mean_size": 4}}, "explaining_quantities": {"about": "These are for the first supercell, and the charges that came out stable, except those whose energy is only an estimate. Each functional relaxes from the last one's structure, and stops once it's predicted to gain under 8 meV more (16 in r²SCAN, after its first step), so distances may be a few hundredths of an Å off its own minimum, or still the last one's. One k-point can split bonds that should be equal, by as much as 6% for a soft centre in a narrow gap, and so a splitting of that size doesn't show a real distortion. A guest's move off its site may be false too. Orbitals are Kohn–Sham ones at the supercell's one k-point, which misses the band edges, and count from that functional's own valence-band top with no correction for the cell's charge, so they aren't transition levels. The nearest atoms needn't all be bonded.", "host_band_edges_on_r²SCAN's_structure_with_the_mean_potentials_aligned": {"r²SCAN": {"valence_band_top_eV": 0.0, "conduction_band_bottom_eV": 4.94}, "HSE06": {"valence_band_top_eV": -0.61, "conduction_band_bottom_eV": 5.17}}, "host_static_permittivity_in_r²SCAN_principal_values": [5.0, 5.1, 8.9], "r²SCAN": {"moments_and_shares": "within VASP's atomic spheres", "nearest_atoms_of_the_replaced_atom_Å": {"C": [1.21]}, "by_charge": {"+1": {"nearest_atoms_Å": {"C": [1.6]}, "guest_off_its_site_Å": 0.86, "largest_move_of_a_host_atom_Å": 0.32, "the_cell's_moment_μB": 0, "highest_filled_orbital": {"eV": -0.08, "percent_on_the_guest": 0}, "lowest_empty_orbital": {"eV": 2.96, "percent_on_the_guest": 7}}, "0": {"nearest_atoms_Å": {"C": [1.72], "Si": [2.14]}, "guest_off_its_site_Å": 0.72, "largest_move_of_a_host_atom_Å": 0.58, "the_cell's_moment_μB": 1, "moment_on_the_guest_μB": 0.12, "highest_filled_orbital": {"eV": 1.76, "percent_on_the_guest": 23}, "lowest_empty_orbital": {"eV": 3.57, "percent_on_the_guest": 23}}, "-1": {"nearest_atoms_Å": {"C": [1.81], "Si": [2.13]}, "guest_off_its_site_Å": 0.43, "largest_move_of_a_host_atom_Å": 1.31, "the_cell's_moment_μB": 0, "highest_filled_orbital": {"eV": 0.99, "percent_on_the_guest": 2}, "lowest_empty_orbital": {"eV": 3.74, "percent_on_the_guest": 4}}, "-2": {"nearest_atoms_Å": {"C": [1.82], "Si": [2.08]}, "guest_off_its_site_Å": 0.43, "largest_move_of_a_host_atom_Å": 1.31, "the_cell's_moment_μB": 1, "moment_on_the_guest_μB": 0.0, "highest_filled_orbital": {"eV": 3.29, "percent_on_the_guest": 4}, "lowest_empty_orbital": {"eV": 4.27, "percent_on_the_guest": 2}}}}, "HSE06": {"moments_and_shares": "Hirshfeld's and Voronoi's, in our DFT code", "nearest_atoms_of_the_replaced_atom_Å": {"C": [1.2]}, "by_charge": {"+1": {"nearest_atoms_Å": {"C": [1.61]}, "guest_off_its_site_Å": 0.86, "largest_move_of_a_host_atom_Å": 0.3, "the_cell's_moment_μB": 0, "highest_filled_orbital": {"eV": -0.09, "percent_on_the_guest": 0}, "lowest_empty_orbital": {"eV": 3.96, "percent_on_the_guest": 15}}, "0": {"nearest_atoms_Å": {"C": [1.73], "Si": [2.14]}, "guest_off_its_site_Å": 0.73, "largest_move_of_a_host_atom_Å": 0.56, "the_cell's_moment_μB": 1, "moment_on_the_guest_μB": 0.18, "highest_filled_orbital": {"eV": 1.91, "percent_on_the_guest": 19}, "lowest_empty_orbital": {"eV": 4.53, "percent_on_the_guest": 18}}, "-1": {"nearest_atoms_Å": {"C": [1.8], "Si": [2.12]}, "guest_off_its_site_Å": 0.4, "largest_move_of_a_host_atom_Å": 1.29, "the_cell's_moment_μB": 0, "highest_filled_orbital": {"eV": 0.93, "percent_on_the_guest": 7}, "lowest_empty_orbital": {"eV": 4.75, "percent_on_the_guest": 5}}, "-2": {"nearest_atoms_Å": {"C": [1.81], "Si": [2.09]}, "guest_off_its_site_Å": 0.42, "largest_move_of_a_host_atom_Å": 1.3, "the_cell's_moment_μB": 1, "moment_on_the_guest_μB": 0.05, "highest_filled_orbital": {"eV": 3.55, "percent_on_the_guest": 6}, "lowest_empty_orbital": {"eV": 5.17, "percent_on_the_guest": 4}}}}, "DD-RSH-CAM": {"moments_and_shares": "Hirshfeld's and Voronoi's, in our DFT code", "nearest_atoms_of_the_replaced_atom_Å": {"C": [1.19]}, "by_charge": {"+1": {"nearest_atoms_Å": {"C": [1.63]}, "guest_off_its_site_Å": 0.87, "largest_move_of_a_host_atom_Å": 0.3, "the_cell's_moment_μB": 0, "highest_filled_orbital": {"eV": -0.09, "percent_on_the_guest": 0}, "lowest_empty_orbital": {"eV": 5.72, "percent_on_the_guest": 15}}, "0": {"nearest_atoms_Å": {"C": [1.73], "Si": [2.13]}, "guest_off_its_site_Å": 0.74, "largest_move_of_a_host_atom_Å": 0.53, "the_cell's_moment_μB": 1, "moment_on_the_guest_μB": 0.18, "highest_filled_orbital": {"eV": 1.94, "percent_on_the_guest": 21}, "lowest_empty_orbital": {"eV": 6.31, "percent_on_the_guest": 17}}, "-1": {"nearest_atoms_Å": {"C": [1.81], "Si": [2.12]}, "guest_off_its_site_Å": 0.36, "largest_move_of_a_host_atom_Å": 1.28, "the_cell's_moment_μB": 0, "highest_filled_orbital": {"eV": 0.97, "percent_on_the_guest": 9}, "lowest_empty_orbital": {"eV": 6.47, "percent_on_the_guest": 5}}, "-2": {"nearest_atoms_Å": {"C": [1.8], "Si": [2.09]}, "guest_off_its_site_Å": 0.38, "largest_move_of_a_host_atom_Å": 1.3, "the_cell's_moment_μB": 1, "moment_on_the_guest_μB": 0.04, "highest_filled_orbital": {"eV": 3.87, "percent_on_the_guest": 7}, "lowest_empty_orbital": {"eV": 6.91, "percent_on_the_guest": 3}}, "-3": {"nearest_atoms_Å": {"C": [1.8], "Si": [2.07]}, "guest_off_its_site_Å": 0.38, "largest_move_of_a_host_atom_Å": 1.29, "the_cell's_moment_μB": 0, "highest_filled_orbital": {"eV": 4.53, "percent_on_the_guest": 5}, "lowest_empty_orbital": {"eV": 7.54, "percent_on_the_guest": 0}}}}}, "structure": {"host": {"relaxed_in": "r²SCAN", "relaxed_by": "our DFT code", "cell": {"a": 5.467, "b": 13.926, "c": 4.85}, "sites": [["Si", "8b", 0.097, 0.2023, 0], ["C", "4a", 0, 0, 0.0491], ["N", "8b", 0.0282, 0.0856, 0.0553], ["N", "8b", 0.1257, 0.228, 0.6543]], "starting_structure": "a calculated one from the Materials Project"}, "defect_in_r²SCAN": {"supercell_vectors_Å": [[10.935, 0.0, 0.0], [5.467, -6.963, -7.274], [5.467, 6.963, -7.274]], "the_16_nearest_atoms_from_the_guest_by_charge_Å": {"+1": [["C", 0.47, -1.47, -0.44], ["Si", 1.11, 1.83, -0.75], ["N", -0.12, 2.74, 0.0], ["N", 0.6, -2.61, -0.65], ["N", -2.44, -0.05, 2.03], ["C", -2.24, -1.23, 1.94], ["N", 2.62, 1.93, 0.0], ["N", 1.24, 1.94, -2.43], ["N", 1.23, 1.97, 2.41], ["N", -2.84, 1.93, 0.0], ["Si", 0.01, 2.98, 1.72], ["Si", -1.68, 2.97, -0.76], ["Si", -2.73, 1.58, 1.68], ["Si", 2.76, 1.6, 1.69], ["N", -2.01, -2.41, 1.89], ["N", 3.12, -0.03, 1.95]], "0": [["C", 0.96, -1.29, -0.62], ["Si", 0.98, 1.81, -0.59], ["N", 0.72, -2.49, -0.61], ["N", -0.2, 2.85, 0.14], ["N", 2.52, 2.04, 0.13], ["C", -2.29, -1.07, 2.08], ["N", 1.17, 2.05, -2.28], ["N", -2.52, 0.11, 2.14], ["N", 1.15, 2.1, 2.56], ["Si", -0.07, 3.09, 1.84], ["N", -2.93, 2.1, 0.14], ["Si", -1.75, 3.11, -0.62], ["Si", 2.66, 1.72, 1.82], ["N", -2.05, -2.25, 2.08], ["N", -2.43, 0.09, -2.78], ["N", 3.04, 0.1, 2.12]], "-1": [["C", 1.03, -1.26, -0.79], ["Si", 0.67, 2.01, -0.25], ["N", 0.65, -2.43, -0.55], ["C", 2.24, -0.94, -1.79], ["N", -0.57, 2.91, 0.58], ["N", 2.39, 0.33, -2.05], ["N", 2.17, 2.3, 0.57], ["N", 0.84, 2.53, -1.87], ["C", -2.57, -0.94, -2.35], ["C", -2.56, -0.83, 2.47], ["N", -2.67, 0.37, 2.48], ["N", 2.67, 0.29, 2.52], ["N", -2.85, 0.24, -2.35], ["Si", 2.29, 1.92, 2.24], ["Si", -0.3, -3.8, -0.26], ["C", 2.79, -0.91, 2.47]], "-2": [["C", 1.07, -1.28, -0.7], ["Si", 0.68, 1.95, -0.2], ["N", 0.72, -2.46, -0.23], ["C", 2.16, -0.98, -1.66], ["N", -0.56, 2.88, 0.65], ["N", 2.39, 0.31, -1.96], ["N", 2.17, 2.28, 0.65], ["N", 0.86, 2.56, -1.8], ["C", -2.56, -0.96, -2.29], ["N", -2.81, 0.22, -2.3], ["C", -2.55, -0.88, 2.55], ["N", -2.67, 0.32, 2.56], ["N", 2.67, 0.25, 2.58], ["Si", 2.29, 1.89, 2.31], ["Si", -0.24, -3.78, -0.15], ["N", -1.92, 2.81, -1.78]]}}}, "notes": {"on all the methods": ["Charges from +1 to −3 were calculated, in a supercell of 84 atoms whose images lie 10.9 Å apart. There, at one mean-value k-point, away from Γ, VASP relaxed 128 defect structures with PBEsol, and then, with r²SCAN, the best at each charge that the defect held. A relaxation stops, often at its first step in the second functional, once it is predicted to gain under 4 meV more in the first or 8 meV in the second (16 after its first step), and that gain is counted. One that runs out of steps may have up to 50 meV left. The size correction (after Kumagai and Oba) uses a static permittivity of 5.0 to 8.9 by axis. Of the structures in PBEsol, 60 began from random distortions on the reported site, at charges of +1, 0, −1, −2 and −3, and two of these came to no usable end. Where PBEsol left other forms near the best there, the lowest few were relaxed in r²SCAN too. Last, ten in PBEsol began from the best structure of a nearby charge, which led to a lower state at a charge of −1 and −3. That stage, with its finds carried to nearby charges, lowered the first supercell's own state by 0.46 eV at −1 and 0.14 eV at −3. Since the first supercell's size can decide between close structures, one more of them, at a charge of −3, was relaxed in r²SCAN in a larger one too. No clearly lower state came of that. Each of two sites of N had its own search through the charges. The numbers here are for the site N1, on which the defect costs least in r²SCAN, to within 0.05 eV, at a charge of 0.", "The levels on the other site are only for information, and are from r²SCAN's energies in the first supercell, counted from HSE06's valence-band top. On N2 it costs 0.61 eV more in mid-gap, and has (+1/−1) at 3.66 eV; (−1/−2) at 5.43 eV; (−2/−3) at 5.61 eV.", "Only the nearest neighbours are listed, so longer bonds may be left out.", "An element's sites are numbered in the order in which the structure lists them.", "Every value leaves out spin–orbit coupling, which in r²SCAN hardly changes the host's gap.", "The host was relaxed with its symmetry kept. On a coarser k-mesh that both codes took, VASP's gap with the supercell's PAW files differs from our DFT code's in HSE06 by +0.001 eV (+0.0%), and in DD-RSH-CAM by +0.026 eV (+0.4%).", "DD-RSH-CAM's share of exact exchange comes from the electronic permittivity in r²SCAN, and wasn't made self-consistent. Fitted to the screening in the random-phase approximation on r²SCAN's bands, its inverse range is 1.31 Å⁻¹.", "The search can still miss a lower structure. In 91 settled defects of a random sample, twelve further random starting structures at each charge that they held lowered the least energy at some Fermi level by over 0.1 eV in 11, in r²SCAN's first supercell. The median of those falls was 0.4 eV (17% of the gap), and the largest 1.9 eV. Counting unstable charges too, 27 of 424 states fell by over 0.1 eV. This record's values include no such further random structures.", "At a charge of −1 and −3, the search's last stage replaced its earlier state, for a gain of under 0.5 eV. That earlier state could still be the lower in a larger supercell or a hybrid.", "To scale any error here, 0.1 eV is 1.7% of this crystal's gap in HSE06. The tests and other runs of ours that the methods' notes cite mostly used earlier builds of the programs."], "on r²SCAN": ["Aligned by the mean electrostatic potential, HSE06's valence-band top lies 0.61 eV below r²SCAN's, and its conduction-band bottom 0.23 eV above r²SCAN's, whose gap is 4.94 eV with the supercell's settings. Unless it is said below, a deep level stays put while those edges move, so its depth changes by that edge's shift.", "With r²SCAN, VASP also relaxed the states that are stable or nearly so in a larger supercell, of 168 atoms whose images lie 13.9 Å apart, and corrected them likewise. That changed their energies by +0.02 eV at +1, 0.00 eV at 0, −0.01 eV at −1, +0.08 eV at −2 and +0.24 eV at −3. The results include those changes, while the structures and the relaxation that follows a capture are the first cell's. Any other charge takes the change of the nearest one that was repeated. Counting from the valence-band top, the first cell alone gave (+1/0) at 2.65 eV; (0/−1) at 3.27 eV; (−1/−2) at 4.87 eV.", "At a charge of +1, it has 1 C at 1.60 Å and 1 Si at 2.27 Å, where N had 1 C at 1.20 Å and 1 Si at 1.69 Å, and lies 0.9 Å off the site. At a charge of 0, with one unpaired electron and 89% of the atoms' spin on one C, one N and one S, it has 1 C at 1.72 Å and 1 Si at 2.14 Å, where N had 1 C at 1.20 Å and 1 Si at 1.69 Å, and lies 0.7 Å off the site. At a charge of −1, it has 1 C at 1.81 Å and 1 Si at 2.13 Å, where N had 1 C at 1.20 Å and 1 Si at 1.69 Å, and lies 0.4 Å off the site, and one C atom has moved 1.3 Å off its site. At a charge of −2, with one unpaired electron and 60% of the atoms' spin on one C and one N, it has 1 C at 1.82 Å and 1 Si at 2.08 Å, where N had 1 C at 1.20 Å and 1 Si at 1.69 Å, and lies 0.4 Å off the site, and one C atom has moved 1.3 Å off its site.", "By these energies the crystal can't form from N₂ at 1000 K and 1 bar (−1.03 eV for N), so, of the growths that its competing phases allow, the one that needs the least of that gas is taken, whether or not it is the best. These energies put the crystal 82 meV per atom above its competing phases of other formulas, so it is taken as level with them, which narrows the chemical potentials' range or fixes them.", "At a charge of +1 the defect can capture an electron from the conduction-band bottom, which frees 3.14 eV. The atoms then move, by 3.1 amu^½ Å in mass-weighted distance, and give 1.41 eV to phonons, so the emission peaks at 1.73 eV. Of that relaxation, 0.25 eV is the correction for the cell's size, mostly for the ions' polarisation beyond it. The motion and its forces are only those within the cell. By the forces that set off that motion, the phonons' mean energy is 102 meV, and so the Huang–Rhys factor is 14. That makes the band 0.89 eV wide at half its height in the cold, and 0.91 eV at 300 K. The two states' parabolas cross 0.53 eV up, which is the classical barrier to capture without light. Any error in HSE06's gap passes into these energies. Stiff modes rule the phonons' mean energy, so the Huang–Rhys factor is a lower bound. The electron is taken from its band's edge, though by this method it first traps itself in this crystal, by 1.38 eV, which would lower the zero-phonon line by as much. In our tests of an earlier version of this method in GaN, emission peaks were 0.15 to 0.9 eV too low, or 4 to 26% of its gap.", "At a charge of −1 at least one starting structure didn't settle, or moved atoms too far out for this cell, and is left out.", "With the Fermi level less than 0.15 eV above the valence-band top, or less than 0.42 eV below the conduction-band bottom, its energy is below zero, so it would form until it had pushed the Fermi level back. No growth is in equilibrium with so unstable a crystal. ", "The supercell's shape and volume were held, and the strain around this S reaches its images, so the formation energies may be too high or too low.", "The size correction reaches 2.0 eV in the first supercell, so the energy at a charge of −3 is less sure. By this method, the last electron at a charge of −2 is bound hardly more deeply, if at all, than one that traps itself in the perfect crystal, which gains 1.38 eV with its self-interaction avoided. So it may belong or pass to the host, and that charge may not be stable. HSE06 often makes so wide a gap too narrow, by a few tenths of an eV or, in the widest, by over 2 eV, so levels may lie further from one edge or both than is given, and one just inside the true gap may be missed. The edges' error also passes into the formation energies of charged states, and of those with a shallow or localised carrier.", "The chemical potentials rest on energies at 0 K in r²SCAN, by our DFT code, of the elements, the host and any competing phases, each relaxed within its symmetry and searched for lower magnetic states in small cells. Those phases were picked from lists of known and predicted crystals by earlier calculations and learned potentials' estimates, so one may have been missed. Unmeasured cells that seem to be only the host with a little of the guest weren't counted."], "on HSE06": ["Our DFT code then relaxed the perfect cell and five of the defect's structures in HSE06, on the same lattice. The perfect cell's atoms moved by up to 0.01 Å, which gained 0.07 eV, and the defect's structures were given the same moves beforehand. The valence-band top and the gap of 5.78 eV are HSE06's by our DFT code for the crystal's own cell, whose atoms were relaxed likewise, but on a k-mesh and with its symmetry kept. That widened the gap by 0.01 eV.", "At each structure's end our DFT code searched for a lower electronic state, with the net spin free. The atoms were held in that search, so it can miss a state that is lower only once they have moved. For the states that count it found none more than 0.03 eV lower.", "With r²SCAN, VASP also relaxed the states that are stable or nearly so in a larger supercell, of 168 atoms whose images lie 13.9 Å apart, and corrected them likewise. That changed their energies by +0.02 eV at +1, 0.00 eV at 0, −0.01 eV at −1, +0.08 eV at −2 and +0.24 eV at −3. HSE06 wasn't run in that cell, and its energies at those charges are given the same changes. Any other charge takes the change of the nearest one that was repeated.", "As the Fermi level rises through the gap, the defect's charge goes from +1 to 0, then −1, then −2. (+1/0) lies 2.65 eV above the valence-band top and 3.13 eV below the conduction-band bottom. (0/−1) lies 3.20 eV above the valence-band top and 2.58 eV below the conduction-band bottom. (−1/−2) lies 4.96 eV above the valence-band top and 0.82 eV below the conduction-band bottom.", "Counting from the valence-band top, the study from r²SCAN's energies, in HSE06's gap of 5.77 eV on r²SCAN's structure, has (+1/0) at 2.63 eV; (0/−1) at 3.26 eV; (−1/−2) at 4.96 eV.", "At a charge of +1, it has 1 C at 1.61 Å and 1 Si at 2.24 Å, where N had 1 C at 1.20 Å and 1 Si at 1.69 Å, and lies 0.9 Å off the site. At a charge of 0, with one unpaired electron and 66% of the atoms' spin on one C and one N, it has 1 C at 1.73 Å and 1 Si at 2.14 Å, where N had 1 C at 1.20 Å and 1 Si at 1.69 Å, and lies 0.7 Å off the site. At a charge of −1, it has 1 C at 1.80 Å and 1 Si at 2.12 Å, where N had 1 C at 1.20 Å and 1 Si at 1.69 Å, and lies 0.4 Å off the site, and one C atom has moved 1.3 Å off its site. At a charge of −2, with one unpaired electron and 60% of the atoms' spin on two C and one N, it has 1 C at 1.81 Å and 1 Si at 2.09 Å, where N had 1 C at 1.20 Å and 1 Si at 1.69 Å, and lies 0.4 Å off the site, and one C atom has moved 1.3 Å off its site.", "The defect's own relaxation in HSE06 gained 0.02 eV at +1, 0.01 eV at 0, 0.03 eV at −1, 0.03 eV at −2 and 0.03 eV at −3.", "At a charge of +1 the defect can capture an electron from the conduction-band bottom, which frees 3.13 eV. The atoms then move, by 2.9 amu^½ Å in mass-weighted distance, and give 1.43 eV to phonons, so the emission peaks at 1.69 eV. Of that relaxation, 0.26 eV is the correction for the cell's size, mostly for the ions' polarisation beyond it. The motion and its forces are only those within the cell. By the forces that set off that motion, the phonons' mean energy is 109 meV, and so the Huang–Rhys factor is 13. That makes the band 0.93 eV wide at half its height in the cold, and 0.94 eV at 300 K. The two states' parabolas cross 0.50 eV up, which is the classical barrier to capture without light. Any error in HSE06's gap passes into these energies. Stiff modes rule the phonons' mean energy, so the Huang–Rhys factor is a lower bound. This hybrid's light, as it's calculated here, wasn't checked against measurement.", "At a charge of −1 at least one starting structure didn't settle, or moved atoms too far out for this cell, and is left out.", "In the study in r²SCAN, the last electron at a charge of −2 is bound hardly more deeply, if at all, than one that traps itself in the perfect crystal, which gains 1.38 eV with its self-interaction avoided. So it may belong or pass to the host, and that charge may not be stable. HSE06 often makes so wide a gap too narrow, by a few tenths of an eV or, in the widest, by over 2 eV, so levels may lie further from one edge or both than is given, and one just inside the true gap may be missed."], "on DD-RSH-CAM": ["Our DFT code then relaxed the perfect cell and five of the defect's structures in DD-RSH-CAM, on the same lattice. The perfect cell's atoms moved by up to 0.05 Å, which gained 0.36 eV, and the defect's structures were given the same moves beforehand. The valence-band top and the gap of 7.46 eV are DD-RSH-CAM's by our DFT code for the crystal's own cell, whose atoms were relaxed likewise, but on a k-mesh and with its symmetry kept. That widened the gap by 0.04 eV. DD-RSH-CAM's share of exact exchange falls from 100% at short range to 30% at long range, which is the inverse of the crystal's electronic permittivity, and is half way between at 0.4 Å.", "At each structure's end our DFT code searched for a lower electronic state, with the net spin free. The atoms were held in that search, so it can miss a state that is lower only once they have moved. For the states that count it found none more than 0.03 eV lower.", "With r²SCAN, VASP also relaxed the states that are stable or nearly so in a larger supercell, of 168 atoms whose images lie 13.9 Å apart, and corrected them likewise. That changed their energies by +0.02 eV at +1, 0.00 eV at 0, −0.01 eV at −1, +0.08 eV at −2 and +0.24 eV at −3. DD-RSH-CAM wasn't run in that cell, and its energies at those charges are given the same changes. Any other charge takes the change of the nearest one that was repeated.", "As the Fermi level rises through the gap, the defect's charge goes from +1 to 0, then −1, then −2, then −3. (+1/0) lies 3.58 eV above the valence-band top and 3.88 eV below the conduction-band bottom. (0/−1) lies 4.39 eV above the valence-band top and 3.07 eV below the conduction-band bottom. (−1/−2) lies 6.01 eV above the valence-band top and 1.45 eV below the conduction-band bottom. (−2/−3) lies 7.16 eV above the valence-band top and 0.30 eV below the conduction-band bottom.", "Counting from the valence-band top, the study from r²SCAN's energies, in HSE06's gap of 5.8 eV, has (+1/0) at 2.63 eV; (0/−1) at 3.26 eV; (−1/−2) at 4.96 eV. That puts (+1/0) 3.14 eV, (0/−1) 2.51 eV and (−1/−2) 0.82 eV below HSE06's conduction-band bottom.", "At a charge of +1, it has 1 C at 1.63 Å and 1 Si at 2.25 Å, where N had 1 C at 1.19 Å and 1 Si at 1.69 Å, and lies 0.9 Å off the site. At a charge of 0, with one unpaired electron and 68% of the atoms' spin on one C and one N, it has 1 C at 1.73 Å and 1 Si at 2.13 Å, where N had 1 C at 1.19 Å and 1 Si at 1.69 Å, and lies 0.7 Å off the site. At a charge of −1, it has 1 C at 1.81 Å and 1 Si at 2.12 Å, where N had 1 C at 1.19 Å and 1 Si at 1.69 Å, and lies 0.4 Å off the site, and one C atom has moved 1.3 Å off its site. At a charge of −2, with one unpaired electron and 52% of the atoms' spin on one C and one N, it has 1 C at 1.80 Å and 1 Si at 2.09 Å, where N had 1 C at 1.19 Å and 1 Si at 1.69 Å, and lies 0.4 Å off the site, and one C atom has moved 1.3 Å off its site. At a charge of −3, it has 1 C at 1.80 Å and 1 Si at 2.07 Å, where N had 1 C at 1.19 Å and 1 Si at 1.69 Å, and lies 0.4 Å off the site, and 2 C atoms have moved 1.1 to 1.3 Å off their sites.", "The defect's own relaxation in DD-RSH-CAM gained 0.08 eV at +1, 0.08 eV at 0, 0.16 eV at −1, 0.17 eV at −2 and 0.18 eV at −3.", "At a charge of +1 the defect can capture an electron from the conduction-band bottom, which frees 3.88 eV. The atoms then move, by 2.7 amu^½ Å in mass-weighted distance, and give 1.59 eV to phonons, so the emission peaks at 2.29 eV. Of that relaxation, 0.26 eV is the correction for the cell's size, mostly for the ions' polarisation beyond it. The motion and its forces are only those within the cell. By the forces that set off that motion, the phonons' mean energy is 119 meV, and so the Huang–Rhys factor is 13. That makes the band 1.03 eV wide at half its height in the cold, and 1.04 eV at 300 K. The two states' parabolas cross 0.82 eV up, which is the classical barrier to capture without light. Any error in DD-RSH-CAM's gap passes into these energies. Stiff modes rule the phonons' mean energy, so the Huang–Rhys factor is a lower bound. This hybrid's light, as it's calculated here, wasn't checked against measurement.", "At a charge of −1 at least one starting structure didn't settle, or moved atoms too far out for this cell, and is left out. That near the conduction-band bottom, and at so high a charge, (−2/−3) may not lie in the gap at all, given the error of the correction for the cell's size.", "In the study in r²SCAN, the last electron at a charge of −2 and −3 is bound hardly more deeply, if at all, than one that traps itself in the perfect crystal, which gains 1.38 eV with its self-interaction avoided. So it may belong or pass to the host, and those charges may not be stable."]}, "run_times": ["HSE06 single point, with a search for lower states, in our DFT code, 2 runs (84 atoms): 227 to 262 s each on 8 vCPUs (AMD EPYC).", "HSE06 relaxation, with a search for lower states, in our DFT code, 6 runs (84 atoms): 236 to 2,636 s each on 8 vCPUs (AMD EPYC, Intel Xeon).", "HSE06 band edges of the host in our DFT code (14 atoms): 15 s on 16 vCPUs (AMD EPYC).", "HSE06 relaxation of the host's own cell in our DFT code (14 atoms): 46 s on 8 vCPUs (Intel Xeon).", "HSE06 band edges of the host in our DFT code (14 atoms): 40 s on 8 vCPUs (AMD EPYC).", "DD-RSH-CAM single point, with a search for lower states, in our DFT code, 2 runs (84 atoms): 283 to 663 s each on 8 vCPUs (AMD EPYC, Intel Xeon).", "DD-RSH-CAM relaxation, with a search for lower states, in our DFT code, 6 runs (84 atoms): 471 to 4,508 s each on 8 vCPUs (AMD EPYC, Intel Xeon).", "DD-RSH-CAM band edges of the host in our DFT code (14 atoms): 22 s on 16 vCPUs (AMD EPYC).", "DD-RSH-CAM relaxation of the host's own cell in our DFT code (14 atoms): 86 s on 8 vCPUs (AMD EPYC).", "DD-RSH-CAM band edges of the host in our DFT code (14 atoms): 120 s on 8 vCPUs (Intel Xeon).", "HSE06 single point of a reference in our DFT code, 2 runs (2 to 32 atoms): 8 to 83 s each on 8 vCPUs (AMD EPYC).", "r²SCAN single point, with a search for lower states, in our DFT code, 5 runs (84 atoms): 35 to 168 s each on 8 vCPUs (AMD EPYC, Intel Xeon).", "r²SCAN single point of a reference in our DFT code, 2 runs (2 to 32 atoms): 3 to 6 s each on 8 vCPUs (AMD EPYC).", "G₀W₀ of the host in our DFT code (14 atoms): 20 s on 16 vCPUs (Intel Xeon).", "G₀W₀ of a doped supercell in our DFT code, 2 runs (84 atoms): 45 to 80 s each on 16 vCPUs (AMD EPYC, Intel Xeon)."]}